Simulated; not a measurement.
{"series": "A molecule breaks one of a surface atom's bonds (the proton's relay: none; the surface: amorphous SiO₂ with 4.1 OH per nm²; the site: 3; the bond: to *O (a back bond); the atom's end groups: F; the atom's bonds to the solid: 3)", "what_changes": "the etchant", "about": "These values are gathered from the members' own records, and the series may have further members that aren't given here. A pair of members is compared in the methods that have both. The methods disagree on it if two put it in opposite orders, each by more than any stated margin, and it's otherwise too close to tell if one is within that margin. Signs are counted likewise. A percentage is null where the mean size is within the margin. Agreement between methods doesn't show that they're right.", "quantities": [{"quantity": "the barrier from the lowest earlier minimum on the surface to the saddle, in eV", "methods_and_checks": ["Plane-wave PAW DFT on slabs in the DFT code, with no zero-point terms. A learned potential proposed the structures, r²SCAN+rVV10 converged them, and any other method is a single point on those. Where 17 saddles from the same search were set against experiments, mostly for small molecules on silicon and metals, r²SCAN+rVV10's energy from the gas was off by 0.38 eV on average (70% of their mean size), and too low in 16. Against seven measured activation energies of eliminations from silanes, halodisilanes and germanes in the gas, r²SCAN+rVV10 with zero-point terms was off by 0.18 eV on average (8%), and missed our mark on the changes between like reactions (0.28 eV off, or about 100% of their mean size). On those molecules ωB97M-V (7%) and CCSD(T) (5%) met our marks. The highest step of one atom's removal didn't predict the measured activation energies of eight whole etches of Si and SiO₂, and missed our mark. Three of those, all by halogens or their atoms, had a stage for which no path to a stable product was found, and the other five were off by 0.8 eV on average (about 80%). RPBE has no dispersion term, so can put a state that dispersion binds, as it does a large adsorbed molecule, far too high. The methods' agreement is therefore also counted without it. A value “on a cluster” is a hybrid's on the slab, corrected to the named method on a cluster that is cut from it, and so isn't independent of that hybrid's."], "members": [{"member": "HCl", "note": "Its own record lists a doubt.", "r²SCAN+rVV10": 1.45, "CCSD(T) on a cluster": 1.62, "HSE06-D3(BJ)": 1.44, "rev-vdW-DF2": 1.4, "RPBE": 1.46, "ωB97M-V": 1.48}, {"member": "HF", "note": "Its own record lists a doubt.", "r²SCAN+rVV10": 1.29, "CCSD(T) on a cluster": 1.44, "HSE06-D3(BJ)": 1.31, "rev-vdW-DF2": 1.19, "RPBE": 1.16, "ωB97M-V": 1.34}, {"member": "H₂O", "note": "Its own record lists a doubt.", "r²SCAN+rVV10": 1.45, "CCSD(T) on a cluster": 1.61, "HSE06-D3(BJ)": 1.49, "rev-vdW-DF2": 1.36, "RPBE": 1.49, "ωB97M-V": 1.51}], "agreement": {"margin": 0.03, "all methods but CCSD(T) on a cluster and RPBE": {"on_each_member's_sign": {"agree": 3, "disagree": 0}, "on_each_pair's_order": {"agree": 2, "disagree": 1}}, "all methods": {"on_each_member's_sign": {"agree": 3, "disagree": 0}, "on_each_pair's_order": {"agree": 2, "disagree": 1}}, "HSE06-D3(BJ) against r²SCAN+rVV10": {"on_each_member's_sign": {"agree": 3, "disagree": 0}, "on_each_pair's_order": {"agree": 2, "disagree": 0, "too_close_to_tell": 1}, "mean_difference": 0.0167, "mean_absolute_difference_as_percent_of_the_mean_size": 1.7, "mean_absolute_difference_in_changes_between_members_as_percent_of_their_mean_size": 31.3}, "rev-vdW-DF2 against r²SCAN+rVV10": {"on_each_member's_sign": {"agree": 3, "disagree": 0}, "on_each_pair's_order": {"agree": 2, "disagree": 0, "too_close_to_tell": 1}, "mean_difference": -0.08, "mean_absolute_difference_as_percent_of_the_mean_size": 5.7, "mean_absolute_difference_in_changes_between_members_as_percent_of_their_mean_size": 31.3}, "ωB97M-V against r²SCAN+rVV10": {"on_each_member's_sign": {"agree": 3, "disagree": 0}, "on_each_pair's_order": {"agree": 2, "disagree": 0, "too_close_to_tell": 1}, "mean_difference": 0.0467, "mean_absolute_difference_as_percent_of_the_mean_size": 3.3, "mean_absolute_difference_in_changes_between_members_as_percent_of_their_mean_size": 18.8}, "CCSD(T) on a cluster against r²SCAN+rVV10": {"on_each_member's_sign": {"agree": 3, "disagree": 0}, "on_each_pair's_order": {"agree": 2, "disagree": 0, "too_close_to_tell": 1}, "mean_difference": 0.16, "mean_absolute_difference_as_percent_of_the_mean_size": 11.5, "mean_absolute_difference_in_changes_between_members_as_percent_of_their_mean_size": 12.5}, "RPBE against r²SCAN+rVV10": {"on_each_member's_sign": {"agree": 3, "disagree": 0}, "on_each_pair's_order": {"agree": 2, "disagree": 0, "too_close_to_tell": 1}, "mean_difference": -0.0267, "mean_absolute_difference_as_percent_of_the_mean_size": 4.3, "mean_absolute_difference_in_changes_between_members_as_percent_of_their_mean_size": 106.3}}}, {"quantity": "the largest rise on the whole way from the reactants to the products, any desorption included, in eV", "methods_and_checks": ["Plane-wave PAW DFT on slabs in the DFT code, with no zero-point terms. A learned potential proposed the structures, r²SCAN+rVV10 converged them, and any other method is a single point on those. Where 17 saddles from the same search were set against experiments, mostly for small molecules on silicon and metals, r²SCAN+rVV10's energy from the gas was off by 0.38 eV on average (70% of their mean size), and too low in 16. Against seven measured activation energies of eliminations from silanes, halodisilanes and germanes in the gas, r²SCAN+rVV10 with zero-point terms was off by 0.18 eV on average (8%), and missed our mark on the changes between like reactions (0.28 eV off, or about 100% of their mean size). On those molecules ωB97M-V (7%) and CCSD(T) (5%) met our marks. The highest step of one atom's removal didn't predict the measured activation energies of eight whole etches of Si and SiO₂, and missed our mark. Three of those, all by halogens or their atoms, had a stage for which no path to a stable product was found, and the other five were off by 0.8 eV on average (about 80%). RPBE has no dispersion term, so can put a state that dispersion binds, as it does a large adsorbed molecule, far too high. The methods' agreement is therefore also counted without it. A value “on a cluster” is a hybrid's on the slab, corrected to the named method on a cluster that is cut from it, and so isn't independent of that hybrid's."], "members": [{"member": "HCl", "note": "Its own record lists a doubt.", "r²SCAN+rVV10": 1.45, "CCSD(T) on a cluster": 1.62, "HSE06-D3(BJ)": 1.44, "rev-vdW-DF2": 1.4, "RPBE": 1.46, "ωB97M-V": 1.48}, {"member": "HF", "note": "Its own record lists a doubt.", "r²SCAN+rVV10": 1.29, "CCSD(T) on a cluster": 1.44, "HSE06-D3(BJ)": 1.31, "rev-vdW-DF2": 1.19, "RPBE": 1.16, "ωB97M-V": 1.34}, {"member": "H₂O", "note": "Its own record lists a doubt.", "r²SCAN+rVV10": 1.45, "CCSD(T) on a cluster": 1.61, "HSE06-D3(BJ)": 1.49, "rev-vdW-DF2": 1.36, "RPBE": 1.49, "ωB97M-V": 1.51}], "agreement": {"margin": 0.03, "all methods but CCSD(T) on a cluster and RPBE": {"on_each_member's_sign": {"agree": 3, "disagree": 0}, "on_each_pair's_order": {"agree": 2, "disagree": 1}}, "all methods": {"on_each_member's_sign": {"agree": 3, "disagree": 0}, "on_each_pair's_order": {"agree": 2, "disagree": 1}}, "HSE06-D3(BJ) against r²SCAN+rVV10": {"on_each_member's_sign": {"agree": 3, "disagree": 0}, "on_each_pair's_order": {"agree": 2, "disagree": 0, "too_close_to_tell": 1}, "mean_difference": 0.0167, "mean_absolute_difference_as_percent_of_the_mean_size": 1.7, "mean_absolute_difference_in_changes_between_members_as_percent_of_their_mean_size": 31.3}, "rev-vdW-DF2 against r²SCAN+rVV10": {"on_each_member's_sign": {"agree": 3, "disagree": 0}, "on_each_pair's_order": {"agree": 2, "disagree": 0, "too_close_to_tell": 1}, "mean_difference": -0.08, "mean_absolute_difference_as_percent_of_the_mean_size": 5.7, "mean_absolute_difference_in_changes_between_members_as_percent_of_their_mean_size": 31.3}, "ωB97M-V against r²SCAN+rVV10": {"on_each_member's_sign": {"agree": 3, "disagree": 0}, "on_each_pair's_order": {"agree": 2, "disagree": 0, "too_close_to_tell": 1}, "mean_difference": 0.0467, "mean_absolute_difference_as_percent_of_the_mean_size": 3.3, "mean_absolute_difference_in_changes_between_members_as_percent_of_their_mean_size": 18.8}, "CCSD(T) on a cluster against r²SCAN+rVV10": {"on_each_member's_sign": {"agree": 3, "disagree": 0}, "on_each_pair's_order": {"agree": 2, "disagree": 0, "too_close_to_tell": 1}, "mean_difference": 0.16, "mean_absolute_difference_as_percent_of_the_mean_size": 11.5, "mean_absolute_difference_in_changes_between_members_as_percent_of_their_mean_size": 12.5}, "RPBE against r²SCAN+rVV10": {"on_each_member's_sign": {"agree": 3, "disagree": 0}, "on_each_pair's_order": {"agree": 2, "disagree": 0, "too_close_to_tell": 1}, "mean_difference": -0.0267, "mean_absolute_difference_as_percent_of_the_mean_size": 4.3, "mean_absolute_difference_in_changes_between_members_as_percent_of_their_mean_size": 106.3}}}, {"quantity": "the saddle's energy from the gas, in eV", "methods_and_checks": ["Plane-wave PAW DFT on slabs in the DFT code, with no zero-point terms. A learned potential proposed the structures, r²SCAN+rVV10 converged them, and any other method is a single point on those. Where 17 saddles from the same search were set against experiments, mostly for small molecules on silicon and metals, r²SCAN+rVV10's energy from the gas was off by 0.38 eV on average (70% of their mean size), and too low in 16. Against seven measured activation energies of eliminations from silanes, halodisilanes and germanes in the gas, r²SCAN+rVV10 with zero-point terms was off by 0.18 eV on average (8%), and missed our mark on the changes between like reactions (0.28 eV off, or about 100% of their mean size). On those molecules ωB97M-V (7%) and CCSD(T) (5%) met our marks. The highest step of one atom's removal didn't predict the measured activation energies of eight whole etches of Si and SiO₂, and missed our mark. Three of those, all by halogens or their atoms, had a stage for which no path to a stable product was found, and the other five were off by 0.8 eV on average (about 80%). RPBE has no dispersion term, so can put a state that dispersion binds, as it does a large adsorbed molecule, far too high. The methods' agreement is therefore also counted without it. A value “on a cluster” is a hybrid's on the slab, corrected to the named method on a cluster that is cut from it, and so isn't independent of that hybrid's."], "members": [{"member": "HCl", "note": "Its own record lists a doubt.", "r²SCAN+rVV10": 0.96, "CCSD(T) on a cluster": 1.19, "HSE06-D3(BJ)": 0.98, "rev-vdW-DF2": 0.97, "RPBE": 1.34, "ωB97M-V": 1.05}, {"member": "HF", "note": "Its own record lists a doubt.", "r²SCAN+rVV10": 0.59, "CCSD(T) on a cluster": 0.84, "HSE06-D3(BJ)": 0.73, "rev-vdW-DF2": 0.6, "RPBE": 0.87, "ωB97M-V": 0.72}, {"member": "H₂O", "note": "Its own record lists a doubt.", "r²SCAN+rVV10": 0.68, "CCSD(T) on a cluster": 0.89, "HSE06-D3(BJ)": 0.79, "rev-vdW-DF2": 0.67, "RPBE": 1.12, "ωB97M-V": 0.79}], "agreement": {"margin": 0.03, "all methods but CCSD(T) on a cluster and RPBE": {"on_each_member's_sign": {"agree": 3, "disagree": 0}, "on_each_pair's_order": {"agree": 3, "disagree": 0}}, "all methods": {"on_each_member's_sign": {"agree": 3, "disagree": 0}, "on_each_pair's_order": {"agree": 3, "disagree": 0}}, "HSE06-D3(BJ) against r²SCAN+rVV10": {"on_each_member's_sign": {"agree": 3, "disagree": 0}, "on_each_pair's_order": {"agree": 3, "disagree": 0}, "mean_difference": 0.09, "mean_absolute_difference_as_percent_of_the_mean_size": 12.1, "mean_absolute_difference_in_changes_between_members_as_percent_of_their_mean_size": 32.4}, "rev-vdW-DF2 against r²SCAN+rVV10": {"on_each_member's_sign": {"agree": 3, "disagree": 0}, "on_each_pair's_order": {"agree": 3, "disagree": 0}, "mean_difference": 0.00333, "mean_absolute_difference_as_percent_of_the_mean_size": 1.3, "mean_absolute_difference_in_changes_between_members_as_percent_of_their_mean_size": 5.4}, "ωB97M-V against r²SCAN+rVV10": {"on_each_member's_sign": {"agree": 3, "disagree": 0}, "on_each_pair's_order": {"agree": 3, "disagree": 0}, "mean_difference": 0.11, "mean_absolute_difference_as_percent_of_the_mean_size": 14.8, "mean_absolute_difference_in_changes_between_members_as_percent_of_their_mean_size": 10.8}, "CCSD(T) on a cluster against r²SCAN+rVV10": {"on_each_member's_sign": {"agree": 3, "disagree": 0}, "on_each_pair's_order": {"agree": 3, "disagree": 0}, "mean_difference": 0.23, "mean_absolute_difference_as_percent_of_the_mean_size": 30.9, "mean_absolute_difference_in_changes_between_members_as_percent_of_their_mean_size": 10.8}, "RPBE against r²SCAN+rVV10": {"on_each_member's_sign": {"agree": 3, "disagree": 0}, "on_each_pair's_order": {"agree": 3, "disagree": 0}, "mean_difference": 0.367, "mean_absolute_difference_as_percent_of_the_mean_size": 49.3, "mean_absolute_difference_in_changes_between_members_as_percent_of_their_mean_size": 43.2}}}, {"quantity": "the adsorption energy, in eV", "methods_and_checks": ["Plane-wave PAW DFT on slabs in the DFT code, with no zero-point terms. A learned potential proposed the structures, r²SCAN+rVV10 converged them, and any other method is a single point on those. Where 17 saddles from the same search were set against experiments, mostly for small molecules on silicon and metals, r²SCAN+rVV10's energy from the gas was off by 0.38 eV on average (70% of their mean size), and too low in 16. Against seven measured activation energies of eliminations from silanes, halodisilanes and germanes in the gas, r²SCAN+rVV10 with zero-point terms was off by 0.18 eV on average (8%), and missed our mark on the changes between like reactions (0.28 eV off, or about 100% of their mean size). On those molecules ωB97M-V (7%) and CCSD(T) (5%) met our marks. The highest step of one atom's removal didn't predict the measured activation energies of eight whole etches of Si and SiO₂, and missed our mark. Three of those, all by halogens or their atoms, had a stage for which no path to a stable product was found, and the other five were off by 0.8 eV on average (about 80%). RPBE has no dispersion term, so can put a state that dispersion binds, as it does a large adsorbed molecule, far too high. The methods' agreement is therefore also counted without it. A value “on a cluster” is a hybrid's on the slab, corrected to the named method on a cluster that is cut from it, and so isn't independent of that hybrid's."], "members": [{"member": "HCl", "note": "Its own record lists a doubt.", "r²SCAN+rVV10": -0.49, "CCSD(T) on a cluster": -0.42, "HSE06-D3(BJ)": -0.46, "rev-vdW-DF2": -0.43, "RPBE": -0.11, "ωB97M-V": -0.43}, {"member": "HF", "note": "Its own record lists a doubt.", "r²SCAN+rVV10": -0.69, "CCSD(T) on a cluster": -0.61, "HSE06-D3(BJ)": -0.59, "rev-vdW-DF2": -0.59, "RPBE": -0.29, "ωB97M-V": -0.62}, {"member": "H₂O", "note": "Its own record lists a doubt.", "CCSD(T) on a cluster": -0.71, "HSE06-D3(BJ)": -0.71, "rev-vdW-DF2": -0.69, "RPBE": -0.37, "ωB97M-V": -0.72}]}, {"quantity": "the reaction energy, in eV", "methods_and_checks": ["Plane-wave PAW DFT on slabs in the DFT code, with no zero-point terms. A learned potential proposed the structures, r²SCAN+rVV10 converged them, and any other method is a single point on those. Where 17 saddles from the same search were set against experiments, mostly for small molecules on silicon and metals, r²SCAN+rVV10's energy from the gas was off by 0.38 eV on average (70% of their mean size), and too low in 16. Against seven measured activation energies of eliminations from silanes, halodisilanes and germanes in the gas, r²SCAN+rVV10 with zero-point terms was off by 0.18 eV on average (8%), and missed our mark on the changes between like reactions (0.28 eV off, or about 100% of their mean size). On those molecules ωB97M-V (7%) and CCSD(T) (5%) met our marks. The highest step of one atom's removal didn't predict the measured activation energies of eight whole etches of Si and SiO₂, and missed our mark. Three of those, all by halogens or their atoms, had a stage for which no path to a stable product was found, and the other five were off by 0.8 eV on average (about 80%). RPBE has no dispersion term, so can put a state that dispersion binds, as it does a large adsorbed molecule, far too high. The methods' agreement is therefore also counted without it. A value “on a cluster” is a hybrid's on the slab, corrected to the named method on a cluster that is cut from it, and so isn't independent of that hybrid's."], "members": [{"member": "HCl", "note": "Its own record lists a doubt. It's to the lowest product found, which is at another bond or site than the path. The path's own is -0.56 eV in r²SCAN+rVV10.", "r²SCAN+rVV10": -1.1, "CCSD(T) on a cluster": -1.0, "HSE06-D3(BJ)": -1.08, "rev-vdW-DF2": -1.02, "RPBE": -0.79, "ωB97M-V": -1.08}, {"member": "HF", "note": "Its own record lists a doubt. It's to the lowest product found, which is at another bond or site than the path. The path's own is -1.13 eV in r²SCAN+rVV10.", "r²SCAN+rVV10": -1.66, "CCSD(T) on a cluster": -1.59, "HSE06-D3(BJ)": -1.54, "rev-vdW-DF2": -1.53, "RPBE": -1.3, "ωB97M-V": -1.61}, {"member": "H₂O", "note": "Its own record lists a doubt. It's to the lowest product found. The path's own is -1.18 eV in r²SCAN+rVV10. r²SCAN+rVV10 chose that product, and in RPBE the record's other one is lower.", "r²SCAN+rVV10": -1.27, "CCSD(T) on a cluster": -1.21, "HSE06-D3(BJ)": -1.19, "rev-vdW-DF2": -1.17, "RPBE": -0.89, "ωB97M-V": -1.25}], "agreement": {"margin": 0.03, "all methods but CCSD(T) on a cluster and RPBE": {"on_each_member's_sign": {"agree": 3, "disagree": 0}, "on_each_pair's_order": {"agree": 3, "disagree": 0}}, "all methods": {"on_each_member's_sign": {"agree": 3, "disagree": 0}, "on_each_pair's_order": {"agree": 3, "disagree": 0}}, "HSE06-D3(BJ) against r²SCAN+rVV10": {"on_each_member's_sign": {"agree": 3, "disagree": 0}, "on_each_pair's_order": {"agree": 3, "disagree": 0}, "mean_difference": 0.0733, "mean_absolute_difference_as_percent_of_the_mean_size": 5.5, "mean_absolute_difference_in_changes_between_members_as_percent_of_their_mean_size": 17.9}, "rev-vdW-DF2 against r²SCAN+rVV10": {"on_each_member's_sign": {"agree": 3, "disagree": 0}, "on_each_pair's_order": {"agree": 3, "disagree": 0}, "mean_difference": 0.103, "mean_absolute_difference_as_percent_of_the_mean_size": 7.7, "mean_absolute_difference_in_changes_between_members_as_percent_of_their_mean_size": 8.9}, "ωB97M-V against r²SCAN+rVV10": {"on_each_member's_sign": {"agree": 3, "disagree": 0}, "on_each_pair's_order": {"agree": 3, "disagree": 0}, "mean_difference": 0.03, "mean_absolute_difference_as_percent_of_the_mean_size": 2.2, "mean_absolute_difference_in_changes_between_members_as_percent_of_their_mean_size": 5.4}, "CCSD(T) on a cluster against r²SCAN+rVV10": {"on_each_member's_sign": {"agree": 3, "disagree": 0}, "on_each_pair's_order": {"agree": 3, "disagree": 0}, "mean_difference": 0.0767, "mean_absolute_difference_as_percent_of_the_mean_size": 5.7, "mean_absolute_difference_in_changes_between_members_as_percent_of_their_mean_size": 7.1}, "RPBE against r²SCAN+rVV10": {"on_each_member's_sign": {"agree": 3, "disagree": 0}, "on_each_pair's_order": {"agree": 3, "disagree": 0}, "mean_difference": 0.35, "mean_absolute_difference_as_percent_of_the_mean_size": 26.1, "mean_absolute_difference_in_changes_between_members_as_percent_of_their_mean_size": 12.5}}}]}